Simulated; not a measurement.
{"formula": "SmIrGe2", "space_group": "Immm", "property": "optical response and colour of a metal", "method": {"name": "r²SCAN", "program": "our DFT code", "known_error": "In our tests on 21 metals, its reflectance near 633 nm missed the measured one by 4 percentage points in the median, but by 19 to 28 in copper, TiN and AuAl₂, and in an earlier test by 38 in VN."}, "notes": ["The spectrum is that of independent particles, without local fields or spin–orbit coupling. The free electrons' damping isn't calculated, but taken as 0.1 eV. The transitions between bands are smeared by 0.1 eV, and their lifetimes, which would smooth peaks and dips, are left out.", "A reflectance is a flat surface's at normal incidence, and the colour is that of its mirror reflection in daylight. They and ε are means over polarisations. The film is free-standing and has that mean ε, and the sunlight is AM1.5G. The sphere is far smaller than the wavelength, and a value for a range is a mean over photon energy.", "The 4f electrons of Sm are held in the core, so every transition from or to them is missing.", "The lowest plasmon is taken as the first energy at which ε₁ rises through zero with an ε₂ under 2, or under 5 if that zero is sharp. The strongest peak of energy loss can lie far higher. Over 8 eV ε₁ often grazes zero, so the plasmon can be many eV wide, and another zero could have counted. Its energy hasn't been tested against measurement.", "The remaining notes are on the crystal's structure and ground state.", "Sm is calculated as trivalent, with its 4f electrons held in the core, so their moment and levels are left out. Its PAW file is pslibrary's, regenerated with an added f projector that was set by agreement with VASP.", "The ground state's values with spin–orbit coupling are our DFT code's without it, plus the changes that VASP finds in r²SCAN, since our DFT code can't add it with our PAW files that hold 4f electrons in the core."], "caution": "The crystal's structure or ground state is in some doubt; see the notes after the results.", "values": {"unscreened_plasma_energy_of_free_electrons_eV": 3.17, "least_unscreened_plasma_energy_over_polarisations_eV": 2.2, "polarisation_of_plasmon_and_onset": "along a", "lowest_plasmon_eV": 17.14, "interband_onset_eV": null, "reflectance_percent": {"450 nm": 43, "550 nm": 42, "633 nm": 44, "650 nm": 43}, "permittivity_at_633_nm": {"ε1": 7.2, "ε2": 15}, "interband_ε2": {"0.5 eV": 47, "0.75 eV": 26, "1 eV": 27, "1.25 eV": 19, "1.5 eV": 15, "2 eV": 15, "3 eV": 14, "5 eV": 11}, "colour_CIELAB": {"L*": 71, "a*": 1, "b*": -1, "C*": 1}, "sunlight_absorbed_by_an_opaque_piece_percent": 51, "daylight_through_a_10_nm_film_percent": 30, "width_of_hyperbolic_range_eV": 0.0, "absorption_of_a_small_sphere_in_water_um2_per_um3": {"400 to 700 nm": 12, "700 to 1350 nm": 7.1}, "mean_interband_ε2_from_800_to_2500_nm": 25}, "structure": {"cell": {"a": 4.328, "b": 8.9, "c": 16.144}, "sites": [["Sm", "4g", 0, 0.2404, 0], ["Sm", "4i", 0, 0, 0.2065], ["Ir", "8l", 0, 0.2476, 0.3542], ["Ge", "4i", 0, 0, 0.4221], ["Ge", "4j", 0.5, 0, 0.077], ["Ge", "8l", 0, 0.3449, 0.1999]], "relaxed_in": "r²SCAN", "starting_structure": "a calculated one from the Materials Project"}, "ground_state": {"method": "r²SCAN", "program": "our DFT code", "energy_above_hull_meV_per_atom": 0, "magnetic_order_without_4f_moments": "none"}, "notes_on_the_results": {"notes": ["The free electrons' plasma energy is 3.17 eV (4.5 along a, 2.2 along b and 2.3 along c). The plasmon is given for light polarised along a, where the crystal conducts best. That polarisation's ε₁ first rises through zero at 1.33 eV, but with an ε₂ of 11 that is too damped to count as a plasmon. The lowest zero that is sharp, or has little loss, is the plasmon at 17.14 eV.", "For light polarised along a, the ε₂ of the transitions between bands is already over 1 at 0.3 eV, the lowest energy that is looked at, so no onset is given. A clear window, in which it stays under 1 just above the plasmon, is looked for only where the plasmon lies under 5 eV.", "At 633 nm, by axis, ε is 3.7 + 11i along a, 11 + 13i along b and 7.0 + 21i along c. Depending on the polarisation, it reflects 39% along a, 42% along b and 50% along c, a contrast of 12 points by the unrounded values.", "The absorption of a small sphere of it in water has no strong, clear peak between 0.5 and 5 eV, but rises to 44 μm² per μm³ by 5 eV. The sphere's plasmon needs ε₁ near −3.5 and a small ε₂.", "From 4.51 eV to 5.93 eV, ε₁ is negative for one polarisation and positive for another, and that is the widest of several such stretches. But to count as hyperbolic it has to be larger in size than ε₂ in both, and no such range is 0.05 eV wide. Within that stretch it comes nearest at 4.79 eV, where ε is 2.3 + 12i along a, −2.7 + 14i along b and 0.62 + 9.5i along c.", "The remaining notes are on the crystal's structure and ground state.", "Learned potentials relaxed some other structures of this formula and put them higher, and DFT didn't calculate them, so one may still be lower."]}, "run_times": {"this_property": ["Our DFT code, r²SCAN single point with independent-particle optics (16 atoms, 225 k-points, 244 bands, k·p interpolation between the k-points): 87 s on 16 vCPUs (AMD EPYC)."]}}